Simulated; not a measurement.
{"formula": "Ta2MnFeIr2Zn2", "space_group": "P-4m2", "property": "electric field gradients and quadrupole couplings", "method": {"name": "r²SCAN", "program": "dft", "known_error": "These runs use the DFT code's usual PAW data, as the ground state did."}, "notes": ["The gradients are for atoms at rest. Vzz is the tensor's principal value of largest size. A coupling is the size of eQVzz/h, for the isotope's tabulated quadrupole moment Q (Stone, IAEA, INDC(NDS)-0833, 2021). A site's number counts its element's sites in the structure's order.", "Spin–orbit coupling is left out, which can move the gradients at and beside Ta and Ir. In our tests it moved some heavy elements' by next to nothing, and Bi's in Bi₂Se₃ by over half.", "The gradients are those of the magnetic state, whose order, uneven filling of the orbitals or slight distortion can give a site a gradient or an asymmetry that the structure's symmetry forbids. Where it makes a site's atoms differ, the largest is given. An NQR line leaves out the hyperfine field of that order, which would split it.", "The remaining notes are on the crystal's structure and ground state.", "r²SCAN puts the magnetic metals Cr, Fe and Co too low in energy beside many of their compounds, so one that has been made can seem unstable, most of all where that element is among its competing phases.", "r²SCAN can give a metal moments that are too large, or that the real one lacks, and can choose the wrong order."], "caution": "Some of these results are doubtful; see the notes after them.", "values": {"sites": {"Ta": {"Vzz_1e21_V_per_m2": -4.51, "asymmetry": 0.7, "isotope": "181Ta", "quadrupole_coupling_size_MHz": 346, "highest_NQR_line_MHz": 70.2}, "Mn": {"Vzz_1e21_V_per_m2": 1.14, "asymmetry": 0.0, "isotope": "55Mn", "quadrupole_coupling_size_MHz": 9.1, "highest_NQR_line_MHz": 2.73}, "Fe": {"Vzz_1e21_V_per_m2": 0.13, "asymmetry": 0.0}, "Ir1": {"Vzz_1e21_V_per_m2": 1.44, "asymmetry": 0.0, "Vzz_axis": "along c", "isotope": "191Ir", "quadrupole_coupling_size_MHz": 28.4, "highest_NQR_line_MHz": 14.2}, "Ir2": {"Vzz_1e21_V_per_m2": 3.36, "asymmetry": 0.0, "Vzz_axis": "along c", "isotope": "191Ir", "quadrupole_coupling_size_MHz": 66.2, "highest_NQR_line_MHz": 33.1}, "Zn": {"Vzz_1e21_V_per_m2": -0.58, "asymmetry": 0.29, "isotope": "67Zn", "quadrupole_coupling_size_MHz": 1.72, "highest_NQR_line_MHz": 0.507}}}, "structure": {"cell": {"a": 4.307, "c": 6.277}, "sites": [["Ta", "2g", 0, 0.5, 0.2605], ["Mn", "1a", 0, 0, 0], ["Fe", "1c", 0.5, 0.5, 0.5], ["Ir", "1b", 0.5, 0.5, 0], ["Ir", "1d", 0, 0, 0.5], ["Zn", "2g", 0, 0.5, 0.7465]], "relaxed_in": "r²SCAN", "starting_structure": "a calculated one from the Open Quantum Materials Database"}, "ground_state": {"method": "r²SCAN", "program": "dft", "energy_above_hull_meV_per_atom": 54, "magnetic_order": "ferrimagnetic"}, "notes_on_the_results": {"notes": ["By Löwdin's projections in the DFT code, Ir1's d orbitals hold 8.12 electrons, and dxy + dx²−y² − (dxz + dyz)/2 − dz² is +0.01, with z along the axis of Vzz; Ir2's d orbitals hold 8.04 electrons, and dxy + dx²−y² − (dxz + dyz)/2 − dz² is −0.03, with z along the axis of Vzz. These counts move charge from anions to cations, so they compare only between sites with like neighbours, and to about 0.03 electron. A positive imbalance makes Vzz more positive, but uneven p orbitals, which aren't counted, often outweigh it.", "The gradient at Ir1 and Ir2 is less sure than the known error says.", "At Ta, Mn, Fe and Zn, a coarser mesh of k-points may change the gradient by up to a quarter, or by 0.04 × 10²¹ V/m² where it is small."]}, "run_times": {"this_property": ["r²SCAN single point with electric field gradients (8 atoms, 3,388 k-points, spin-polarised): 74 s on 16 vCPUs (Intel Xeon).", "r²SCAN single point with electric field gradients on a coarser k-mesh as a check (8 atoms, 1,620 k-points, spin-polarised): 92 s on 4 vCPUs (Intel Xeon).", "r²SCAN single point (8 atoms, 720 k-points, spin-polarised): 2.3 min on 4 vCPUs (AMD EPYC).", "Together these used 35 vCPU-minutes."]}}